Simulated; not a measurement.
{"formula": "Sm", "space_group": "R-3m", "property": "relaxed structure and ground state", "method": {"name": "optB86b-vdW", "program": "VASP 6.6.1", "in_general": "The crystal is relaxed with density functional theory in VASP, a plane-wave PAW code, using optB86b-vdW, a nonlocal van der Waals functional, with spin. DFT starts from a learned potential's guess (PET-MAD or PET-OMat) where that lies near the starting structure, and from the starting structure too where the guess goes far. A few collinear magnetic orders are tried wherever a moment survives, and the relaxation keeps the starting symmetry unless such an order lowers it. All this is at 0 K, for perfectly ordered crystals, without zero-point energy, spin–orbit coupling or a Hubbard U. VASP gives the energies, forces and stresses, and our own optimiser moves the atoms and the cell, with the stress corrected for the finite cutoff.", "caveats": ["Holding 4f in the core can leave false steps in formation energy against La and Lu, which keep it in the valence. We haven't measured them in optB86b-vdW. A frozen 4f shell overstates the lanthanides' contraction. In our r²SCAN tests against measured cells, insulators' volumes were typically 2% too large with Pr or Nd and 1 to 2% too small with Dy to Tm, against 0.5% too large with Y, La or Lu.", "Our PAW files hold the 4f electrons of Sm in the core, as those of a trivalent ion, so its 4f moments and levels are left out unless a method treats that shell by name."]}, "notes": ["Sm is calculated as trivalent, with its 4f electrons held in the core, so their moment and levels are left out.", "Holding 4f in the core can leave false steps in formation energy against La and Lu, which keep it in the valence. We haven't measured them in optB86b-vdW. A frozen 4f shell overstates the lanthanides' contraction. In our r²SCAN tests against measured cells, insulators' volumes were typically 2% too large with Pr or Nd and 1 to 2% too small with Dy to Tm, against 0.5% too large with Y, La or Lu."], "structure": {"cell": {"a": 3.599, "c": 25.975}, "sites": [["Sm", "3a", 0, 0, 0], ["Sm", "6c", 0, 0, 0.2226]], "relaxed_in": "optB86b-vdW", "starting_structure": "a measured one from the Crystallography Open Database", "before_relaxation": {"space_group": "R-3m", "cell": {"a": 3.621, "c": 26.249}, "sites": [["Sm", "3a", 0, 0, 0], ["Sm", "6c", 0, 0, 0.2222]]}}, "values": {"volume_Å3_per_atom": 32.38, "density_g_per_cm3": 7.71, "formation_energy_eV_per_atom": 0.0, "band_gap_eV": 0.0, "magnetic_order_without_4f_moments": "none"}, "measured": ["Measured at an unlisted temperature: a = 3.621 Å and c = 26.249 Å (Daane et al., Acta Crystallographica, 1954; COD 9014498). The relaxed volume is 2.2% smaller. In the measured cell, the relaxed fractional coordinates put every atom within 0.01 Å of its measured place."], "notes_on_the_results": {"notes": ["Relaxed Sm: space group R-3m, 3 atoms in the primitive cell, 32.38 Å³ per atom, 7.71 g/cm³", "Neighbours: Sm1 has 12 Sm (6 at 3.55 and 6 at 3.60 Å) [cuboctahedron]. Sm2 has 12 Sm (3 at 3.55, 3 at 3.57 and 6 at 3.60 Å) [anticuboctahedron].", "Formation energy: 0.000 eV per atom, from rhombohedral Sm (space group R-3m).", "Magnetism: no moments. No lower state came from starting with parallel or opposed spins. Sm's 4f moment is left out, since its 4f electrons are held in the core.", "Band gap (optB86b-vdW): none, so it is a metal. The density of states at the Fermi level, averaged over about 0.1 eV, is 1.20 per eV per atom."]}, "run_times": {"this_calculation": ["VASP, optB86b-vdW single point, 7 runs (light settings): from 17 s (3 atoms, 338 k-points) to 2.0 min (6 atoms, 196 k-points, spin-polarised) on 16 vCPUs, summing to 5.0 min.", "The learned potential PET-OMat, finite-difference Hessian to precondition DFT's relaxation, 2 runs (3 atoms): 9 to 10 s each on 4 vCPUs (Intel Xeon).", "VASP, optB86b-vdW relaxation, 2 runs (3 atoms, 4 steps): 68 s (242 k-points) and 2.6 min (1,250 k-points) on 16 vCPUs (AMD EPYC).", "VASP, optB86b-vdW single point with band energies (3 atoms, 578 k-points, bands at 144 k-points): 57 s on 16 vCPUs (Intel Xeon).", "Together these used 2.6 vCPU-hours."]}}